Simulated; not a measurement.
{"formula": "CaYCuSe2S", "space_group": "Cmcm", "property": "refractive index and optical absorption", "method": {"name": "r²SCAN by independent particles, moved to HSE06's gap, without excitons, local fields, phonons or spin–orbit coupling", "program": "dft", "known_error": "In our tests on 54 crystals with direct gaps over 1.2 eV, it missed the refractive index measured below the gap by 3% on average, while Abbe numbers were about a quarter too high, and absorption near the edge was often only half the measured."}, "notes": ["The onsets share the error of HSE06's gap. In our tests on 80 compounds of Cu or Ag, HSE06 missed the measured gap by 0.35 eV on average, and was usually too narrow.", "Coordinates of k are in the reciprocal axes of the conventional cell.", "The remaining notes are on the crystal's structure and ground state.", "r²SCAN puts Cu's and Ag's filled d levels too high, so such a compound's gap is typically 0.6 to 1.1 eV too narrow, and can close."], "values": {"refractive_index_at_long_wavelengths": 2.59, "electronic_permittivity": 6.71, "refractive_index_at_589_nm": 2.8, "refractive_index_at_589_nm_by_polarisation": {"along a": 2.83, "along b": 2.79, "along c": 2.79}, "birefringence_at_long_wavelengths": 0.042, "birefringence_at_589_nm": 0.039, "abbe_number": null, "onset_of_direct_absorption_at_1_per_μm_eV": 2.6, "onset_above_band_gap_eV": 0.74, "onset_of_direct_absorption_at_10_per_μm_eV": 3.56, "direct_absorption_at_589_nm_per_μm": 0, "efficiency_of_an_ideal_solar_cell_0.5_μm_thick_by_direct_absorption_percent": 8.5}, "structure": {"cell": {"a": 3.955, "b": 12.994, "c": 10.314}, "sites": [["Ca", "4c", 0, 0.2578, 0.25], ["Y", "4a", 0, 0, 0], ["Cu", "4c", 0, 0.5211, 0.25], ["Se", "8f", 0, 0.3546, 0.5721], ["S", "4c", 0, 0.92, 0.25]], "relaxed_in": "r²SCAN", "starting_structure": "a calculated one from the Open Quantum Materials Database"}, "ground_state": {"method": "r²SCAN", "program": "dft", "energy_above_hull_meV_per_atom": 1, "magnetic_order": "none"}, "notes_on_the_results": {"notes": ["Every transition is moved up by 0.64 eV, which makes the least direct gap 2.29 eV, as in HSE06. The band gap in HSE06 is 1.86 eV, and without phonons nothing is absorbed between the two.", "The transition across r²SCAN's least direct gap, at the zone-boundary point k = (0, 1, 0), is forbidden or nearly so: its Kane energy 2|p|²/m is under 0.01 eV. The first transition at that point whose mean Kane energy is 1 eV or more lies 1.41 eV higher.", "Direct absorption that is under 1 per μm, but can still matter in a thick piece, begins at the least direct gap of 2.29 eV.", "Some polarisation reaches 1 per μm at 2.51 eV, and at 2.80 eV all of them do, a spread of 0.29 eV. By axis, it is first reached at 2.51 eV along a, 2.58 eV along b and 2.80 eV along c.", "Up to 9 eV, the mean ε₂, smoothed, has peaks of 11 at 4.3 eV, 7.8 at 6.1 eV and 7.5 at 7.6 eV.", "The mean index rises by 0.2159 from 656 to 486 nm, for an Abbe number of 8.3, which doesn't count, since the crystal absorbs at or near those wavelengths.", "Sunlight (AM1.5G) offers 18.1 mA/cm² above the band gap of 1.86 eV, of which a film 500 nm thick on a mirror, with no reflection at its front, absorbs 6.1 by direct transitions. With only the radiative loss of a perfect absorber with that gap, a film's efficiency would be 8.5%. With so indirect a gap a real film also absorbs with a phonon's help, as silicon does, and could be far more efficient."]}, "run_times": {"this_property": ["HSE06 single point with band energies (12 atoms, 81 k-points, bands at 4 k-points): 58 s on 16 vCPUs (AMD EPYC).", "r²SCAN single point with independent-particle optics, 2 runs (12 atoms, 80 k-points): 25 s (1 k-point for the optics, 41 empty bands) and 10 min (71 empty bands) on 4 vCPUs (AMD EPYC).", "Together these used 58 vCPU-minutes."]}}